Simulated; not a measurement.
{"what": "The passage of one Br atom through graphene with a trivacancy.", "series": ["Non-metal atoms through graphene with a trivacancy (the atom changes)", "Br atoms through openings in graphene (the opening changes)"], "method": "Plane-wave PAW DFT in VASP 6.6.1, with Gaussian smearing of 0.05 eV, and a correction of the energy for the cell's dipole. Structures, and every value that names no other method, are from r²SCAN+rVV10 on a shifted 2×2 k-mesh, at its own lattice constant. Structures, paths and vibrations are on quicker settings (450 eV, coarser grids and softer datasets), and the values under energies are single points at 500 eV. At each minimum and top the next lower total moment was tried too. So was the next higher, if the free guest and the empty sheet have that much, if moments were opposed, or if the gap for turning a spin was under 1.2 eV. Where a low-lying state had two or more unpaired electrons on separate atoms, one start with those opposed was tried as well. The values of HSE06+D3(BJ), rev-vdW-DF2, RPBE+D3(0) are single points at those structures, from r²SCAN+rVV10's lowest spin state and any of another total within 0.4 eV, and not their own minima or saddles. D3 is added by the library dftd3, with no three-body term. Each value under energies includes the change that r²SCAN+rVV10 gave on a shifted 4×4 k-mesh. The periodic cell is neutral, with one guest, and the sheet free-standing, with no substrate or field. Spin is collinear, with no spin–orbit coupling. Energies are static, with no zero-point or thermal terms, except where they say so.", "search": "The learned potential PET-MAD-S 1.6 proposed the structures: it dropped the atom on up to ten spots of each face (or of one, where they're alike) and put it at 16 random places in the sheet, all within 2.9 Å of the defect's middle, and relaxed 3 ways through, of which 1 had its minima relaxed in DFT. The minima and tops given here were then relaxed in r²SCAN+rVV10, with every atom free and the cell fixed, by our own optimiser. A hop's images were roughly relaxed across it, each with a spring to its proposed place, and its saddle was then converged with no spring. A saddle's order was tested only in the guest's own vibrations. The atom was also dropped into the widest channel in r²SCAN+rVV10 itself, and straight over the potential's best landing if that lay within the sheet and no other drop had reached it. The path is the lowest over all those hops, which may be joined through copies by symmetry. Hops that looked far lower than the highest weren't climbed. No path was tried on which the atom stays behind in place of one of the sheet's, or carries one away, so a lower route may exist.", "lab_check": "This kind missed its only measured barrier: r²SCAN+rVV10 gives 4.2 eV for H through flat graphene, four times the 1.0 eV that one lab infers for it (Sun et al., arXiv:1912.09220), perhaps of another process. H's binding to graphene is within 3% of a value inferred from its lifetime on graphite, and Si's bond in graphene's vacancy within 4% of its imaged length. Six of seven observed sites or moments are right. The exception is H on h-BN, which is seen on B in a thin film, and here rests unbonded. Nothing is checked for the chalcogenides, or for a barrier at a defect.", "known_errors": "The search can miss a lower path or minimum. Two random cases that were searched again, harder and from another seed, gave the same within 1 meV, which is too few to say how often. The cell's size is still untested for atoms. The other functionals are at the main one's lattice constant, so part of their spread is strain. In graphene and h-BN, RPBE gains about 0.8 eV for each Å by which the sheet's bonds lengthen in all, which can be most of a low barrier, and rev-vdW-DF2 a third of that. ", "definitions": "A minimum counts if the guest has pulled none of the sheet's atoms from its place and lies within 3.7 Å of the defect's axis, or else only where no other was found. A landing is the lowest such one that an atom dropped from that side relaxed into, which can lie within the sheet, or any lower one on the paths at over 0.5 Å from the middle on that side, if the way from there has the same top. A barrier is the path's top over that landing, so it leaves out the energy to get away again afterwards. The binding energy is the free atom's and the empty sheet's, less that of the deepest minimum that counts, which needn't lie on the path. A height is over the sheet's middle plane, as that lies about the atom. ", "empty_sheet": {"cell": "C69", "lattice_constant_A": 2.456, "faces_are_alike": true, "widest_straight_channel_radius_to_the_nuclei_A": 1.9, "buckling_A": 0.0, "cell_moment_muB": {"r²SCAN+rVV10": 1.0, "HSE06+D3(BJ)": 1.0, "rev-vdW-DF2": 1.0, "RPBE+D3(0)": 1.0}, "about": "It was relaxed from the lowest form that an earlier search, in our DFT code, had found from starts near the plain cut. One whose atoms have hopped to other sites could be lower.", "largest_move_as_the_opening_relaxed_A": 0.47}, "free_atom_moment_muB": {"r²SCAN+rVV10": 1.0, "HSE06+D3(BJ)": 1.0, "rev-vdW-DF2": 1.0, "RPBE+D3(0)": 1.0}, "energies": {"barrier_from_above_eV": {"r²SCAN+rVV10": 1.72, "HSE06+D3(BJ)": 1.77, "rev-vdW-DF2": 2.01, "RPBE+D3(0)": 2.35}, "binding_energy_eV": {"r²SCAN+rVV10": 2.53, "HSE06+D3(BJ)": 2.57, "rev-vdW-DF2": 2.79, "RPBE+D3(0)": 2.56}, "top_over_the_free_atom_eV": {"r²SCAN+rVV10": -0.8, "HSE06+D3(BJ)": -0.8, "rev-vdW-DF2": -0.78, "RPBE+D3(0)": -0.21}, "deepest_minimum_over_half_a_molecule_of_Br₂_eV": {"r²SCAN+rVV10": -1.37, "HSE06+D3(BJ)": -1.42, "rev-vdW-DF2": -1.55, "RPBE+D3(0)": -1.44}, "top_over_half_a_molecule_of_Br₂_eV": {"r²SCAN+rVV10": 0.35, "HSE06+D3(BJ)": 0.35, "rev-vdW-DF2": 0.45, "RPBE+D3(0)": 0.91}, "deepest_minimum_over_an_adatom_on_the_perfect_sheet_eV": {"r²SCAN+rVV10": -1.79, "HSE06+D3(BJ)": -1.99, "rev-vdW-DF2": -1.93, "RPBE+D3(0)": -1.75}, "top_over_an_adatom_on_the_perfect_sheet_eV": {"r²SCAN+rVV10": -0.06, "HSE06+D3(BJ)": -0.21, "rev-vdW-DF2": 0.08, "RPBE+D3(0)": 0.59}}, "agreement": {"barrier_from_above": "The 4 functionals span 0.63 eV (37% of r²SCAN+rVV10's value), and agree on the sign.", "binding_energy": "The 4 functionals span 0.26 eV (10% of r²SCAN+rVV10's value), and agree on the sign.", "top_over_the_free_atom": "The 4 functionals span 0.59 eV (74% of r²SCAN+rVV10's value), and agree on the sign."}, "the_guest's_vibrations_per_cm": {"about": "Harmonic, and negative where imaginary. The sheet is held still, so the top's lowest, which is taken as the one along the path, can be real. Those under about 100, or 200 for H, are within the noise.", "at_the_landing_from_above": [95, 121, 246], "at_the_top": [-200, 115, 248]}, "what_zero_point_energy_would_add_to_the_barrier_eV": -0.01, "rates": {"about": "Passages a second of an atom at the upper landing, by harmonic transition-state theory with no tunnelling: the prefactor times exp(−barrier/kT). The prefactor has only the guest's own vibrations and zero-point energy, with the sheet held still and soft or imaginary modes taken as at least 50 cm⁻¹, so it's rough, by a factor of ten or more. It leaves out getting away on the far side, and the atom's leaving, pairing or etching the sheet by easier ways.", "at_25_C": {"log10_of_the_prefactor_per_s": 12.5, "log10_of_the_rate_per_s": {"r²SCAN+rVV10": -16.6, "HSE06+D3(BJ)": -17.4, "rev-vdW-DF2": -21.5, "RPBE+D3(0)": -27.2}, "spread_in_decades": 10.6}, "at_400_C": {"log10_of_the_prefactor_per_s": 12.5, "log10_of_the_rate_per_s": {"r²SCAN+rVV10": -0.4, "HSE06+D3(BJ)": -0.8, "rev-vdW-DF2": -2.6, "RPBE+D3(0)": -5.1}, "spread_in_decades": 4.7}}, "landing_from_above": {"height_A": 1.9, "nearest_neighbours_A": {"C": [1.9]}, "moment_in_the_guest's_paw_sphere_muB": 0.0, "guest_bader_charge_e": -0.04, "largest_move_of_a_sheet_atom_A": 0.7, "cell_moment_muB": 0}, "top_of_the_path": {"height_A": -1.11, "nearest_neighbours_A": {"C": [1.91]}, "moment_in_the_guest's_paw_sphere_muB": 0.02, "guest_bader_charge_e": 0.23, "largest_move_of_a_sheet_atom_A": 0.55, "sheet_bonds_opened": ["C–C from 1.83 to 2.71 Å"], "cell_moment_muB": {"r²SCAN+rVV10": 1.0, "HSE06+D3(BJ)": 1.0, "rev-vdW-DF2": 1.0, "RPBE+D3(0)": 1.0}, "largest_opposed_moments_in_the_atoms'_spheres_muB": {"r²SCAN+rVV10": [0.56, -0.13], "HSE06+D3(BJ)": [0.56, -0.12]}, "energy_of_deforming_the_sheet_alone_eV": 1.45}, "path": {"about": "From above to below, in r²SCAN+rVV10 on the quicker settings and the coarser mesh. Energies count from the landing from above, and the images' include the smearing's entropy. Images are only roughly relaxed, on springs, and can lie a few per cent over a saddle. Of two humps in a hop that mirror each other only one was climbed.", "steps": [{"minimum_eV": 0.0, "height_A": 1.9, "nearest_neighbours_A": {"C": [1.9]}}, {"hop": "climbed", "top_eV": 1.73, "images_height_A": [1.9, 1.75, 1.52, 1.34, 1.11, 0.95, 0.77, 0.53, 0.28], "images_eV": [0.0, 0.11, 0.49, 1.12, 1.73, 1.56, 1.26, 1.14, 1.12], "images_cell_moment_muB": [0.0, 1.0, 1.0, 1.0, 1.0, 1.0, 1.0, 1.0, 1.0]}, {"minimum_eV": 1.12, "height_A": 0.28, "nearest_neighbours_A": {"C": [1.92, 1.95, 2.04]}}, {"hop": "climbed", "top_eV": 1.73, "images_height_A": [0.28, 0.03, -0.22, -0.47, -0.72, -0.94, -1.11, -1.34, -1.52, -1.73, -1.9], "images_eV": [1.12, 1.14, 1.13, 1.13, 1.22, 1.56, 1.73, 1.13, 0.51, 0.12, 0.0], "images_cell_moment_muB": [1.0, 1.0, 1.0, 1.0, 1.0, 1.0, 1.0, 1.0, 1.0, 1.0, 0.0]}, {"minimum_eV": 0.0, "height_A": -1.9, "nearest_neighbours_A": {"C": [1.9]}}], "crosses_this_far_from_the_axis_A": 0.7}, "structures": {"about": "Cartesian positions in Å, from r²SCAN+rVV10, of the guest and then of 24 of the sheet's atoms about its way.", "cell": [[14.737, 0.0, 0.0], [-7.368, 12.762, 0.0], [0.0, 0.0, 14.0]], "empty": ["C -1.23 2.19 0.00", "C 0.00 1.60 0.00", "C -1.24 3.63 0.00", "C 1.39 -1.62 0.00", "C 2.46 -2.60 0.00", "C 2.37 -0.11 0.00", "C 3.69 -0.62 0.00", "C 1.23 2.19 0.00", "C 2.40 1.37 0.00", "C 0.00 4.33 0.00", "C 1.24 3.63 0.00", "C 3.74 -2.02 0.00", "C 3.64 2.16 0.00", "C -4.91 0.12 0.00", "C -3.69 -0.61 0.00", "C -2.44 -4.03 0.00", "C -3.74 -2.02 0.00", "C -2.46 -2.60 0.00", "C -2.38 -0.10 0.00", "C -3.65 2.17 0.00", "C -2.40 1.37 0.00", "C 0.00 -3.87 0.00", "C -1.39 -1.64 0.00", "C 0.00 -2.22 0.00"], "landing_from_above": ["Br -0.01 0.36 2.09", "C -1.22 2.21 0.31", "C 0.00 1.65 0.70", "C -1.23 3.63 0.08", "C 1.39 -1.64 0.00", "C 2.46 -2.60 -0.04", "C 2.37 -0.10 0.04", "C 3.68 -0.61 -0.03", "C 1.22 2.21 0.31", "C 2.39 1.38 0.15", "C 0.00 4.34 0.06", "C 1.23 3.63 0.08", "C 3.74 -2.02 -0.06", "C 3.64 2.17 0.05", "C -4.91 0.12 -0.03", "C -3.69 -0.61 -0.03", "C -2.44 -4.04 -0.04", "C -3.74 -2.01 -0.06", "C -2.46 -2.60 -0.04", "C -2.38 -0.09 0.05", "C -3.64 2.17 0.05", "C -2.39 1.38 0.15", "C 0.00 -3.88 -0.01", "C -1.38 -1.66 0.01", "C 0.00 -2.25 0.00"], "top_of_the_path": ["Br -0.54 -0.04 -1.25", "C -1.30 2.36 -0.31", "C -0.12 1.68 -0.53", "C -1.26 3.74 -0.06", "C 1.43 -1.78 0.10", "C 2.52 -2.66 0.13", "C 2.36 -0.14 0.00", "C 3.68 -0.64 0.04", "C 1.16 2.18 -0.25", "C 2.33 1.34 -0.10", "C -0.01 4.39 -0.05", "C 1.20 3.63 -0.10", "C 3.78 -2.04 0.10", "C 3.59 2.14 -0.03", "C -4.91 0.16 -0.17", "C -3.66 -0.54 -0.26", "C -2.43 -4.11 0.02", "C -3.64 -1.97 -0.15", "C -2.41 -2.68 -0.04", "C -2.53 0.27 -0.34", "C -3.74 2.32 -0.08", "C -2.53 1.64 -0.28", "C 0.06 -4.02 0.16", "C -1.17 -2.04 0.06", "C 0.12 -2.52 0.14"]}, "run_times": ["r²SCAN+rVV10 relaxations of the perfect sheet's unit in VASP, at eight lattice constants (2 atoms): 292 s on 8 vCPUs (AMD EPYC).", "r²SCAN+rVV10 relaxation in VASP, with any trials of other spin states, 5 runs (69 to 70 atoms): 3,115 to 6,685 s each on 16 vCPUs (AMD EPYC).", "a search for resting places and paths, by the learned potential PET-MAD-S 1.6 (70 atoms): 229 s on 8 vCPUs (Intel Xeon).", "r²SCAN+rVV10 relaxation of one image across its path, in VASP, 36 runs (70 atoms): 605 to 6,780 s each on 16 vCPUs (AMD EPYC, Intel Xeon).", "r²SCAN+rVV10 search for a saddle in VASP, which didn't settle, 4 runs (70 atoms): 18,015 to 27,967 s each on 16 vCPUs (AMD EPYC, Intel Xeon).", "r²SCAN+rVV10 search for a saddle in VASP, with the guest's vibrations and any trials of other spin states there, 2 runs (70 atoms): 4,457 to 12,646 s each on 16 vCPUs (AMD EPYC, Intel Xeon).", "single points in VASP, with any trials of other spin states, by r²SCAN+rVV10, rev-vdW-DF2, RPBE+D3(0), 3 runs (69 to 70 atoms): 5,440 to 12,175 s each on 16 vCPUs (AMD EPYC, Intel Xeon).", "single points in VASP, with any trials of other spin states, by r²SCAN+rVV10, HSE06+D3(BJ), 3 runs (69 to 70 atoms): 2,772 to 7,857 s each on 32 vCPUs (AMD EPYC, Intel Xeon).", "single points in VASP, with any trials of other spin states, by r²SCAN+rVV10 (69 atoms): 4,188 s on 16 vCPUs (Intel Xeon).", "the guest's vibrations by finite differences, in r²SCAN+rVV10, in VASP (70 atoms): 851 s on 16 vCPUs (AMD EPYC).", "single points in VASP, with any trials of other spin states, by r²SCAN+rVV10, rev-vdW-DF2, RPBE+D3(0), 2 runs (1 to 2 atoms): 169 to 364 s each on 8 vCPUs (AMD EPYC).", "single points in VASP, with any trials of other spin states, by r²SCAN+rVV10, HSE06+D3(BJ), 2 runs (1 to 2 atoms): 125 to 276 s each on 8 vCPUs (AMD EPYC).", "single points in VASP, with any trials of other spin states, by r²SCAN+rVV10 (1 atoms): 458 s on 8 vCPUs (AMD EPYC).", "r²SCAN+rVV10 relaxation in VASP, with any trials of other spin states (2 atoms): 178 s on 8 vCPUs (AMD EPYC)."]}